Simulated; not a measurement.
{"formula": "LaCo6Si4", "space_group": "P-6m2", "property": "plasma frequency and Fermi velocity", "method": {"name": "r²SCAN", "program": "The DFT code and BoltzTraP2 26.3.1", "known_error": "In our tests on 28 metals, its plasma frequencies missed the measured ones by 13% in the median and were mostly too high, most of all in the magnets Fe and FeSn, at 1.7 and 2.6 times the measured."}, "notes": ["BoltzTraP2 interpolated the bands from 320 irreducible k-points. The sums over the Fermi surface are at 300 K, without spin–orbit coupling, averaged over magnetic domains. The plasma frequency is Drude's, unscreened. All electrons are taken to have one mean free path λ, which isn't calculated. Correlations that make electrons heavier are left out.", "These are the figures of the magnetic order that is given, and can change much with that order.", "The remaining notes are on the crystal's structure and ground state.", "r²SCAN puts the magnetic metals Cr, Fe and Co too low in energy beside many of their compounds, so one that has been made can seem unstable, most of all where that element is among its competing phases.", "r²SCAN can give a metal moments that are too large, or that the real one lacks, and can choose the wrong order."], "values": {"plasma_frequency_eV": 2.26, "rms_fermi_velocity_1e5_m_per_s": 2.52, "resistivity_times_mean_free_path_1e-16_ohm_m2": 26.5, "lowest_plasma_frequency_eV": 1.86, "highest_plasma_frequency_eV": 2.89, "resistivity_times_mean_free_path_along_best_axis_1e-16_ohm_m2": 19.5, "resistivity_times_mean_free_path_along_worst_axis_1e-16_ohm_m2": 32.3}, "structure": {"cell": {"a": 6.623, "c": 3.657}, "sites": [["La", "1a", 0, 0, 0], ["Co", "3j", 0.5347, 0.4653, 0], ["Co", "3k", 0.2081, 0.7919, 0.5], ["Si", "1c", "1/3", "2/3", 0], ["Si", "3k", 0.796, 0.204, 0.5]], "relaxed_in": "r²SCAN", "starting_structure": "a calculated one from the Alexandria database"}, "ground_state": {"method": "r²SCAN", "program": "dft", "energy_above_hull_meV_per_atom": 44, "magnetic_order": "antiferromagnetic"}, "notes_on_the_results": {"notes": ["The plasma frequency is 1.86 eV in the ab plane and 2.89 along c, with a root mean square of 2.26. On their own k-mesh, these sums have 0.39 states per eV and atom at the Fermi level.", "The resistivity times λ is 32.3 × 10⁻¹⁶ Ω m² in the ab plane and 19.5 along c, with a harmonic mean of 26.5."]}, "run_times": {"this_property": ["r²SCAN single point with band energies, 5 runs (22 atoms, 384 k-points, spin-polarised): from 73 s (bands at 54 k-points) to 3.9 min (bands at 320 k-points) on 16 vCPUs (AMD EPYC), summing to 13 min.", "BoltzTraP2, band interpolation and Boltzmann transport, 3 runs (22 atoms, 16 bands): from 5 s (54 irreducible k-points) to 6 s (320 irreducible k-points) on 4 vCPUs (AMD EPYC), summing to 17 s.", "Together these used 3.4 vCPU-hours."]}}